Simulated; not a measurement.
{"formula": "La2Pt3AuGa4", "space_group": "P-4m2", "property": "orbital make-up of the electronic states", "method": {"name": "r²SCAN, with Löwdin's projections of the states", "program": "our DFT code", "known_error": "In our tests on 61 crystals, our DFT code and VASP agreed within 0.05 eV on a centre and 1 point on a share nine times in ten, but another choice of orbitals often changes a share by 10 to 60% of itself, and typically moves a centre by 0.1 eV, or by 0.3 for an early metal's d and 0.7 for a metal's p."}, "notes": ["Our DFT code projects the states on free atoms' orbitals, made orthogonal by Löwdin's method, and our own script averages over energy, so counts and shares are approximate.", "A shell's centre is the mean energy of the middle 80% of its filled states, over all its element's atoms, and its marks are the means around their 10% and 90% points. Its count includes its share of the bonds, so a formally empty shell has one too.", "Energies are from the Fermi level, and states are counted down to −12 eV, or −17 for La 5d, Ga 4s and Ga 4p. A shell may have gaps between its marks, so its centre is a mean and needn't be a level. Weight in a distant band can pull a mark far out, and the centre too.", "Densities of states are of both spins, and are converged to about 5%, except beside narrow peaks and in dips. Those at the Fermi level are averaged over about 0.1 eV, so beside a steep edge they take in its tail.", "The rest of the states lies in shells that aren't named, such as most elements' outer s, or in no orbital, as between the atoms. Most metals' empty p shells aren't projected on, so their neighbours' counts and shares take in part of that weight.", "The d shell of La is wide enough to take in part of the neighbours' states, so its weight in the filled states and at the Fermi level can be too high.", "The f shell of La is empty in the free atom, so its count is mixed in from other states, and its weight in the filled states and at the Fermi level depends much on the projection.", "These states are calculated without spin–orbit coupling, which would split Au 5d and Pt 5d."], "structure": {"cell": {"a": 4.407, "c": 10.239}, "sites": [["La", "2g", 0, 0.5, 0.2555], ["Pt", "1a", 0, 0, 0], ["Pt", "2g", 0, 0.5, 0.6273], ["Au", "1b", 0.5, 0.5, 0], ["Ga", "1c", 0.5, 0.5, 0.5], ["Ga", "1d", 0, 0, 0.5], ["Ga", "2g", 0, 0.5, 0.8692]], "relaxed_in": "r²SCAN", "starting_structure": "a calculated one from the Alexandria database"}, "values": {"filled_shells": {"La 5d": {"electrons_per_atom": 2.0, "centre_eV": -2.66, "lower_mark_eV": -7.1, "upper_mark_eV": -0.2}, "La 4f": {"electrons_per_atom": 0.2, "centre_eV": -1.94, "lower_mark_eV": -5.0, "upper_mark_eV": -0.2}, "Pt 5d": {"electrons_per_atom": 9.0, "centre_eV": -3.46, "lower_mark_eV": -5.1, "upper_mark_eV": -2.0}, "Au 5d": {"electrons_per_atom": 9.5, "centre_eV": -5.15, "lower_mark_eV": -6.3, "upper_mark_eV": -3.4}, "Ga 4s": {"electrons_per_atom": 1.2, "centre_eV": -6.7, "lower_mark_eV": -8.9, "upper_mark_eV": -1.5}, "Ga 4p": {"electrons_per_atom": 2.1, "centre_eV": -3.15, "lower_mark_eV": -6.6, "upper_mark_eV": -0.3}}, "states_at_the_fermi_level_per_eV_per_atom": 0.6, "mean_states_per_eV_per_atom_in_ranges_from_the_fermi_level": {"−1.5 to 0 eV": 0.51, "−0.3 to 0 eV": 0.64, "0 to 0.3 eV": 0.53, "0 to 1.5 eV": 0.44}, "shares_at_the_fermi_level_percent": {"Ga 4p": 37, "La 5d": 31, "Pt 5d": 14, "Ga 4s": 4, "La 4f": 3, "Au 5d": 2, "the rest": 9}, "states_at_the_fermi_level_per_eV_per_atom_of_its_element": {"La 5d": 0.92, "La 4f": 0.096, "Pt 5d": 0.28, "Au 5d": 0.13, "Ga 4s": 0.059, "Ga 4p": 0.55}}, "ground_state": {"method": "r²SCAN", "program": "our DFT code", "energy_above_hull_meV_per_atom": 9, "magnetic_order": "none"}, "notes_on_the_results": {"notes": ["Within 1.5 eV of the Fermi level the density of states, per eV and atom and averaged over about 0.1 eV, is highest (0.72) at −0.30 eV. It stays above half of that from −1.38 to +0.88 eV. Within 1.5 eV of the Fermi level it is lowest (0.24) at the lower end of that range."]}, "run_times": {"this_property": ["Our DFT code, r²SCAN single point with density of states (10 atoms, 256 k-points, 1,575-point k-mesh for the density of states): 37 s on 16 vCPUs (AMD EPYC)."]}}